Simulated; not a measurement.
{"title": "A matched pair for the selective deposition of Ru: RuCp₂, with no inhibitor, on Ru(0001) and on aminated cristobalite", "precursor": "RuCp₂ [bis(cyclopentadienyl)ruthenium]", "co-reactant": "H₂ [hydrogen]", "series": ["Selective deposition: each precursor, with no inhibitor, on two surfaces. The first is bare Ru(0001), and the second is α-cristobalite SiO₂(101) with 4.9 NH₂ per nm²", "Selective deposition: RuCp₂ [bis(cyclopentadienyl)ruthenium], with no inhibitor, on two surfaces. The first is bare Ru(0001), and the second is each member in turn"], "method": "Plane-wave PAW DFT, on periodic slabs. Learned potentials quenched any glass and proposed the poses and paths, and r²SCAN+rVV10 refined the lowest, so it gives the structures, bond lengths and charges. The other functionals' energies are single points on those structures, with hybrids only where the slab has a gap. A lower pose or path may exist, and only a few sorts of first reaction were searched.", "known_errors": "Such calculations failed our test of whether they predict a measured selectivity. A kinetic rule, which we fixed beforehand, turned their energies into a call of growth on one surface, on the other, or with no selectivity. It was right for 22 of 50 published cases (44%), where always saying “no selectivity” is right for 25. Of the 25 selective cases it got 6 and had 3 backwards, and it called 9 of the other 25 selective. Where all the functionals agreed it was right for 19 of 38. On 24 further cases it got 11, as does that same guess. This tests the slabs, the energies and that rule together, and says nothing of any one energy's accuracy. The simpler comparisons of rates that are given here weren't tested themselves, and neither they nor the methods' agreement should be read as a forecast of whether or where a film grows. Each surface is one small, ideal patch, which is taken to stay as it is. A rate is that of the most reactive site that was found, however scarce, so a face with few such sites can seem as reactive as one with many. Steps, grain boundaries, dirt, later reactions, the precursor's decomposition in the gas and the growth of nuclei are left out, so a ratio of first steps' rates isn't a film's selectivity. This method's transition states missed our check against measurements: r²SCAN+rVV10 put 18 of 19, mostly of small molecules on silicon and metals, lower against the gas than experiments do, and was off by 0.38 eV on average (76% of their mean size, or 3.7 decades in a rate at 250 °C), and rev-vdW-DF2 by 0.30 eV (59%). A second check judged r²SCAN+rVV10's mean errors by pass marks that we fixed beforehand. Its measurements are mostly of small molecules, and its desorptions mostly of weakly bound ones, near 200 K. The 55 free-energy barriers to desorption from metals were 22% off, mostly too high, which passes, but is no better than guessing one value for all (rev-vdW-DF2 was 30% off, mostly too low, and misses). Without Au and Ag r²SCAN+rVV10's error is 32%, which would miss. The 31 on bare oxides and graphite were 18% off, which passes (rev-vdW-DF2 was 29% off, and misses). The 20 prefactors of desorption were 1.5 decades off, mostly too high, which only just passes, but is no better than guessing one value for all. The 16 free-energy barriers to a first reaction on metals were 26% off, mostly too low, which misses (rev-vdW-DF2 was 26% off, mostly too low, and misses). The 14 free-energy barriers to a layer's decomposition on metals were 51% off, mostly too high, which misses, and is no better than guessing one value for all (rev-vdW-DF2 was 50% off, and misses). The worst was four times too high, in a perfect layer that left its fragments no free site, and 3 more layers gave no value. The 10 chances that a precursor reacts at a collision were 4.2 decades off, too high in 8, which misses, and is no better than guessing one value for all (rev-vdW-DF2 was 4.0 decades off, too high in 8, and misses). About half of those references are our estimates from the dose that saturates a face, whereas the calculation is for its best site. The 12 chances that H₂ or CH₄ reacts at a collision with a metal were 1.6 decades off, too high in 12, which passes (rev-vdW-DF2 was 1.0 decades off, too high in 10, and passes). The 43 full layers' densities were 27% off, which misses. On metals the outcome was right for 42 of 43 molecules that react on heating, and 18 of 27 that leave whole, which misses. Another 5 of its slowest cases hadn't ended. No rate was checked for a precursor of Mo, Ru or Hf, on a native oxide, or for any precursor on a layer. The aminated cristobalite slab isn't in its lowest form. The values here count from the slab as it was prepared, unless they say otherwise. We didn't test whether a state has taken a lower form.", "definitions": "Energies are electronic ones, in eV, with no zero-point term. A binding energy, a top and a reaction energy count from the surface and the molecule apart, and are negative where they lie lower. A reaction's top is its highest saddle, or what stands in for one, and its products may lie higher still. Its barrier is that top above the whole molecule's bound state, as it's given. No barrier was searched between that state and the gas or a path's start, so the desorption barrier is taken as the binding's size. A reaction's values are those of the site where its path was followed, and its product may lie lower at another. A table of the fastest reaction's rates takes each method's own fastest at each temperature. A star marks what is bound to the surface, and ·H a molecule or ligand that has taken up a hydrogen.", "rates": {"about": "Rates are by transition-state theory, from each named method's energies on r²SCAN+rVV10's structures, with a value for each temperature. The spread is the range of the methods' logarithms. rev-vdW-DF2 and optB88-vdW are close kin, so their agreement shows little. Gases are ideal, with their translation, rigid rotation, symmetry number and spin. Calculated vibrations are r²SCAN+rVV10's harmonic ones, of the whole molecule and of the surface's light atoms that it engages. A small imaginary one counts as real, and any under 50 cm⁻¹ is raised to that. Every site is taken to cover 0.2 nm², to match the calculated one, to ignore its neighbours and to trap each molecule that strikes it while it's empty. Desorption follows from that by detailed balance. “At once” marks a constant over kT/h, about 10¹³ s⁻¹, where this theory fails and no spread is given. A reaction's rate is how fast an unreacted site is converted for good, if that were its only reaction. A product can fall back until its by-product leaves, or until a further step uses it up, which is assumed to take a second. Only the time that a site spends unreacted is counted, so a rate can exceed that step's. An H atom that splits off an arriving molecule on a metal is assumed not to return. The rate includes the wait for a molecule, so it can't exceed the collisions, and methods that all reach that limit may still differ on the barrier. Tunnelling, other conformers and a weakly bound molecule's free gliding are left out, so the spread isn't the whole error. These are single steps on an ideal face, and not rates of growth.", "celsius": [150, 250, 350], "pressures_Pa": {"precursor": 10, "co-reactant": 100}}, "surfaces": {"Ru(0001)": {"is": "bare Ru(0001)", "work_function_eV": {"r²SCAN+rVV10": 5.15}}, "aminated cristobalite": {"is": "α-cristobalite SiO₂(101) with 4.9 NH₂ per nm²", "note": "Its top sheet keeps the crystal's tilts. In r²SCAN+rVV10 another pattern of tilts is lower, by 9 meV for each NH₂.", "slab's_band_edges_from_the_vacuum_eV": {"r²SCAN+rVV10": {"highest_filled": -5.94, "lowest_empty": -0.5}, "HSE06-D3(BJ)": {"highest_filled": -6.7, "lowest_empty": -0.61}}}}, "precursor_on_the_clean_surfaces": {"Ru(0001)": {"cell": "1.01 nm², 64 atoms before the gas, 3×3 k-points and 510 eV", "doubts": ["Some of these results are doubtful; see the notes after them."], "whole_molecule": {"held_by": "3 bonds between its Ru and the face's Ru and 6 bonds between its C and the face's Ru", "shortest_distances_Å": {"its Ru to the face's Ru": 2.47, "its C to the face's Ru": 2.13}, "its_most_stretched_bond": "Ru–C, by 111%", "bader_charge_of_the_bound_molecule_e": -0.47, "binding_energy_eV": {"r²SCAN+rVV10": -2.71, "rev-vdW-DF2": -2.33, "optB88-vdW": -2.21, "spread": "0.50 eV (18%)"}, "vibrations": "calculated"}, "fastest_reaction_by_r²SCAN+rVV10_at_250_C": {"equation": "RuCp₂ → C₁₀H₉Ru* + H*, by C–H scission", "doubts": ["Some of these results are doubtful; see the notes after them."], "sort": "scission of one of its C–H bonds", "lengths_at_its_top_Å": {"C–H, parting": 1.55}, "bader_charge_of_the_gas's_atoms_at_its_end_e": -0.76, "vibrations": "calculated", "log10_prefactor_per_second_at_250_C": 12.5, "notes_on_the_results": {"doubts": ["By r²SCAN+rVV10 at 250 °C its H could return within a second, so its rate holds only if that H is carried off."]}}, "log10_rate_of_the_fastest_reaction_per_site_per_second": {"r²SCAN+rVV10": [4.2, 4.2, 4.1], "rev-vdW-DF2": [4.2, 4.2, 4.1], "optB88-vdW": [4.2, 4.2, 4.1], "spread": [0.0, 0.0, 0.0]}, "notes_on_the_results": {"doubts": ["The bound molecule comes within 2.9 Å of its periodic image, so its energy includes that contact.", "The bound molecule has a bond far longer than in the gas (Ru–C, by 111%), so it's only loosely called whole. Its binding, and the barriers that count from it, are those of a molecule that has already opened or partly come apart."]}}, "aminated cristobalite": {"cell": "1.63 nm², 120 atoms before the gas, 1×1 k-points and 540 eV", "whole_molecule": {"held_by": "no bond or hydrogen bond, going by distances", "shortest_distances_Å": {"its C to the face's H": 2.48}, "bader_charge_of_the_bound_molecule_e": 0.02, "binding_energy_eV": {"r²SCAN+rVV10": -0.8, "rev-vdW-DF2": -0.69, "optB88-vdW": -0.92, "HSE06-D3(BJ)": -0.85, "ωB97M-V": -0.86, "spread": "0.23 eV (29%)"}, "vibrations": "calculated", "desorption": {"log10_prefactor_per_second_at_250_C": 16.4, "log10_rate_constant_per_second": {"r²SCAN+rVV10": [8.2, 9.8, 10.9], "rev-vdW-DF2": [9.7, 11.0, 11.8], "optB88-vdW": [6.8, 8.7, 9.9], "HSE06-D3(BJ)": [7.7, 9.4, 10.5], "ωB97M-V": [7.5, 9.3, 10.4], "spread": [2.9, 2.3, 1.9]}}}, "fastest_reaction_by_r²SCAN+rVV10_at_250_C": {"equation": "N–H* + RuCp₂ → N–Ru(C₅H₅)* + CpH", "doubts": ["Some of these results are doubtful; see the notes after them."], "sort": "exchange of its C₅H₅ with the face's N–H", "lengths_at_its_top_Å": {"N–H, parting": 1.4, "H–C, forming": 1.31, "Ru–N, forming": 2.15}, "reaction_energy_with_the_by_product_in_the_gas_eV": {"r²SCAN+rVV10": 2.28, "rev-vdW-DF2": 2.22, "optB88-vdW": 1.99, "HSE06-D3(BJ)": 2.27, "ωB97M-V": 2.32, "spread": "0.33 eV (14%)"}, "desorption_barrier_of_the_by_product_eV": {"r²SCAN+rVV10": 1.26, "rev-vdW-DF2": 1.17, "optB88-vdW": 1.22, "HSE06-D3(BJ)": 1.08, "ωB97M-V": 1.04, "spread": "0.22 eV (17%)"}, "vibrations": "calculated", "log10_prefactor_per_second_at_250_C": 12.2, "notes_on_the_results": {"doubts": ["A stretch of its way has no located saddle, and a higher one may lie there."]}}, "log10_rate_of_the_fastest_reaction_per_site_per_second": {"r²SCAN+rVV10": [-21.9, -16.9, -13.9], "rev-vdW-DF2": [-21.2, -16.7, -13.9], "optB88-vdW": [-18.5, -14.4, -11.9], "HSE06-D3(BJ)": [-22.2, -17.9, -15.0], "ωB97M-V": [-25.1, -20.4, -17.1], "spread": [6.6, 6.0, 5.2]}}}, "co_reactant_on_the_clean_surface": {"Ru(0001)": {"cell": "1.01 nm², 64 atoms before the gas, 3×3 k-points and 510 eV", "doubts": ["Some of these results are doubtful; see the notes after them."], "whole_molecule": {"held_by": "2 bonds between its H and the face's Ru", "shortest_distances_Å": {"its H to the face's Ru": 1.7}, "its_most_stretched_bond": "H–H, by 28%", "bader_charge_of_the_bound_molecule_e": -0.07, "binding_energy_eV": {"r²SCAN+rVV10": -0.68, "rev-vdW-DF2": -0.51, "optB88-vdW": -0.43, "spread": "0.25 eV (37%)"}, "vibrations": "calculated", "desorption": {"log10_prefactor_per_second_at_250_C": 14.7, "log10_rate_constant_per_second": {"r²SCAN+rVV10": [7.1, 8.5, 9.5], "rev-vdW-DF2": [9.1, 10.2, 10.9], "optB88-vdW": [10.1, 11.0, 11.6], "spread": [3.0, 2.5, 2.1]}}}, "fastest_reaction_by_r²SCAN+rVV10_at_250_C": {"equation": "H₂ → H* + H*", "doubts": ["Some of these results are doubtful; see the notes after them."], "sort": "scission of its H–H bond", "lengths_at_its_top_Å": {"H–H, parting": 1.17}, "bader_charge_of_the_gas's_atoms_at_its_end_e": -0.56, "barrier_eV": {"r²SCAN+rVV10": 0.02, "rev-vdW-DF2": 0.03, "optB88-vdW": 0.04, "spread": "0.02 eV"}, "top_eV": {"r²SCAN+rVV10": -0.66, "rev-vdW-DF2": -0.48, "optB88-vdW": -0.38, "spread": "0.28 eV (42%)"}, "reaction_energy_eV": {"r²SCAN+rVV10": -1.38, "rev-vdW-DF2": -1.17, "optB88-vdW": -1.04, "spread": "0.34 eV (25%)"}, "vibrations": "calculated", "notes_on_the_results": {"doubts": ["By r²SCAN+rVV10 at 250 °C its H could return within a second, so its rate holds only if that H is carried off."]}}, "log10_rate_of_the_fastest_reaction_per_site_per_second": {"r²SCAN+rVV10": [6.3, 6.2, 6.2], "rev-vdW-DF2": [6.3, 6.2, 6.2], "optB88-vdW": [6.3, 6.2, 6.2], "spread": [0.0, 0.0, 0.0]}, "notes_on_the_results": {"doubts": ["The bound molecule has a bond far longer than in the gas (H–H, by 28%), so it's only loosely called whole."]}}}, "comparison": {"about": "These are calculated steps on ideal slabs, and no forecast of whether or where a film grows, even where the methods agree. A rule that we built on such steps called 22 of 50 published cases of selective deposition rightly (44%), where always saying “no selectivity” gets 25. What follows comes from the same states as the rates above. The precursor's uptake is how often an empty site gains it for at least a second. Where the bound molecule stays that long, every collision is assumed to count, less any that a calculated saddle before that state turns back. Otherwise it's the collisions times the chance of its likeliest reaction that leaves its central atom there. It has a range where a product can fall back or carry that atom off, or where the whole molecule, if it ignored its neighbours, would fill most sites but leaves within a second, as the further step that uses that state up takes a second or no time. Where r²SCAN+rVV10 has a by-product leave within that second, its calculated exit is the further step, and gives no range.", "log10_of_the_precursor's_uptake_on_Ru(0001)_over_that_on_aminated cristobalite": {"r²SCAN+rVV10": [26.1, 21.1, 18.0], "rev-vdW-DF2": [25.4, 20.9, 18.1], "optB88-vdW": [22.7, 18.5, 16.0], "spread": [3.4, 2.6, 2.1]}, "at_250_C": "By r²SCAN+rVV10, on Ru(0001) the precursor binds by 2.7 eV and stays, and is assumed to be taken up at every collision, which is an upper limit, as any barrier on its way in is left out. On Ru(0001) its bound state already has a bond far longer than in the gas, and so is partly reacted. On aminated cristobalite the precursor is taken up by reacting (N–H* + RuCp₂ → N–Ru(C₅H₅)* + CpH), at under 10^-10 s⁻¹. On aminated cristobalite part of that reaction's way has no calculated top, so the rate may be too high. Its calculated uptake is at least tenfold faster on Ru(0001) by all 3 methods."}}